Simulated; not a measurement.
{"formula": "BaGa2GeSe6", "space_group": "C2/c", "property": "spin–orbit splittings at the band edges", "method": {"name": "r²SCAN with spin–orbit coupling", "program": "dft", "known_error": "In our tests on 11 semiconductors with no atom heavier than tellurium, r²SCAN's split-off energies were typically 5% under the measured ones (in Carrier and Wei, arXiv:cond-mat/0403409), while its gaps are usually too narrow, and its spin splittings have had only one test against measurement (Sakano et al., arXiv:1205.3005)."}, "notes": ["The bands, and so the gap, were made self-consistent with spin–orbit coupling, with no atom moved.", "The crystal has an inversion, which with time reversal keeps every level twofold, so no band's spins are split.", "Coordinates of k are in the reciprocal axes of the conventional cell.", "The remaining notes are on the crystal's structure and ground state.", "The gap in r²SCAN+rVV10 is typically 20 to 30% too narrow, by our tests."], "structure": {"cell": {"a": 12.826, "b": 14.034, "c": 7.192, "beta": 114.23}, "sites": [["Ba", "4e", 0, 0.1571, 0.25], ["Ga", "8f", 0.2408, 0.0817, 0.8518], ["Ge", "4e", 0, 0.699, 0.25], ["Se", "8f", 0.0632, 0.3846, 0.0635], ["Se", "8f", 0.1539, 0.0281, 0.0666], ["Se", "8f", 0.1595, 0.2355, 0.7079]], "relaxed_in": "r²SCAN+rVV10", "starting_structure": "a calculated one from the Alexandria database"}, "values": {"r²SCAN_gap_without_the_coupling_eV": 1.71, "r²SCAN_gap_with_the_coupling_eV": 1.71, "valence_top_at": "zone-boundary point k = (0, 1, 0)", "conduction_bottom_at": "zone-boundary point k = (0, 1, 0)", "valence_spin_splitting_meV": 0, "valence_spin_splitting_coefficient_α_eV_Å": 0, "conduction_spin_splitting_meV": 0, "conduction_spin_splitting_coefficient_α_eV_Å": 0}, "measured": ["Measured on BaGa2GeSe6 (alloy, R3): band gap 2.22 eV.", "Measured on BaGa2GeSe6 (R3): band gap 2.81 eV."], "ground_state": {"method": "r²SCAN+rVV10", "program": "dft", "energy_above_hull_meV_per_atom": 98, "magnetic_order": "none"}, "notes_on_the_results": {"notes": ["Without the coupling, neither edge is a threefold level that lies clear of the other bands, so no split-off energy is given.", "The remaining notes are on the crystal's structure and ground state.", "The crystal lies 98 meV per atom above another structure of this formula, one from the Materials Project in space group P1."]}, "run_times": {"this_property": ["r²SCAN single point (20 atoms, 18 k-points): 20 s on 4 vCPUs (Intel Xeon).", "r²SCAN single point (20 atoms, 80 k-points): 14 s on 16 vCPUs (Intel Xeon).", "r²SCAN single point with band energies, 2 runs (20 atoms, 18 k-points): 20 s (bands at 25 k-points) and 33 s (bands at 60 k-points) on 16 vCPUs (Intel Xeon).", "r²SCAN+SOC single point with band energies (20 atoms, 18 k-points, with a search for the band edges over many further k-points): 32 s on 16 vCPUs (Intel Xeon).", "Together these used 28 vCPU-minutes."]}}